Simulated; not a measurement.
{"property": "formation energy and charge levels of a defect in a 2D semiconductor or insulator", "host": "monolayer MoTe₂ (2H)", "formula": "MoTe2", "defect": "an adatom of Ge", "symbol": "Ge_ad", "series": ["Adatoms on monolayer MoTe₂, with what is put in changing", "Monolayers with Ge as an adatom, with the host changing"], "method": "Plane-wave PAW DFT in our DFT code, on a free-standing monolayer that repeats only in its plane, with no symmetry and no vibrations. r²SCAN+rVV10 made 116 rough relaxations in a cell of 36 sites at one k-point, from different sites, remade bonds, random moves and net spins, and from the lowest neutral shapes among 120 relaxations in the learned potential PET-MAD and in another. r²SCAN+rVV10 relaxed the lowest few at each charge in the main cell of 108 sites at Γ, and HSE06, which has no dispersion here, relaxed the lowest few of those, and each charge's shape at the next. r²SCAN+rVV10 also tried HSE06's lowest. rev-vdW-DF2 relaxed only r²SCAN+rVV10's lowest, or failing that HSE06's. Each of these three functionals has its own lattice, which is held. Forces were brought under 0.025 eV/Å. The charges from −2 to +2 were tried. The screened hybrid is a single point on HSE06's structure. It is r²SCAN with a share of exact exchange that follows the sheet's calculated screening, from 5% at short range to 100% at long range. Spin–orbit coupling is only in the values that name it, which are single points with any moment along the normal. Each listed charge's lowest state in the main cell was tested by our DFT code's search for lower electronic states. A charged cell is corrected to a lone defect by our own form of the dielectric-slab correction (after Komsa and others, Phys. Rev. X 4, 031044), with r²SCAN+rVV10's static polarisabilities and the far atoms' potentials.", "lab_check_and_known_error": "This kind missed its lab check for levels, sites and ionisation energies, and passed it for the type of doping. The levels were measured by tunnelling in Mo and W dichalcogenides on substrates, while these sheets are free, and are themselves uncertain by 0.1 to 0.35 eV. With spin–orbit shifts added, HSE06's one-electron levels missed 21 measured depths by 0.30 eV on average (14% of the gap, against a mark of 10%), mostly by being shallower, and ordered 87% of clearly different pairs rightly. Its charge transition levels missed 12 by 0.29 eV (15%), the screened hybrid's by 0.27 (14%), and both ordered only 55% rightly. HSE06 had the measured type of doping in 24 of 26 cases, and the site, shape or spin in 10 of 14, some of them measured on thicker crystals, and two hosts' ionisation energies missed by 3% on average. Before doubtful measurements were set aside those were 25 of 29, 10 of 15 and, for three hosts, 6%. No formation energy was checked against a measurement. In r²SCAN+rVV10, and mostly in Mo and W dichalcogenides, a cell about twice as large moved formation energies and levels by 0.02 eV on average (under 1% of the mean energy or gap), though a shallow carrier's can move by 0.2. In that functional VASP repeated 49 formation energies to 0.02 eV on average (0.7% of their mean size), and 99 levels to under 0.01 eV (0.3% of the gap). In 59 cases from across this kind, a search with three times the starts found an HSE06 state that was over 0.1 eV lower (4% of a typical gap) at 10 of 195 charges, by up to 0.85 eV, though at none in a Mo or W dichalcogenide.", "definitions": "A defect counts as named while its guests stay near their sites and no other atom leaves its own by most of a bond. Other defects of the same atoms, such as swaps, weren't searched in full. Charge transition levels are thermodynamic, between the lowest shapes and spins found at each charge, and include the weakly screened energy of charging a sheet in vacuum. Of the band gaps, only the screened hybrid's and G₀W₀'s have that energy too, so a level just beyond another method's edge (a negative depth) can be inside a free sheet's gap. The screened hybrid's depths can be a few tenths of an eV too large, as its gap is mostly wider than G₀W₀'s and lacks spin–orbit coupling. A substrate or a dielectric would narrow the gap, and make donors and acceptors shallower. A carrier spreads over the cell if its mean weight on the outer half of the atoms is over 60% of that on all. A charge that is only such a carrier isn't counted, and a method that doesn't hold a charge has no value for its levels. A defect that is positive at mid-gap acts as a donor, and one that is negative as an acceptor, while a neutral one may still be a deep trap. There two charges are given where a level lies within 0.1 eV, and a neutral defect's spread carrier counts as given up. The screening length is 2π times the in-plane polarisability. One-electron levels are Kohn–Sham eigenvalues above that method's valence band, aligned by the far atoms with no charge correction. They're among the ten bands on either side of the last filled one, less those that spread over the cell. Without spin or spin–orbit coupling each holds two electrons. HSE06's solid reservoirs have r²SCAN+rVV10's cells, which are scaled to its own minimum unless they hold layers, chains or molecules. In a limit that is rich in one of the host's elements, the monolayer sets the other's, and no further compound is considered. A method in which the monolayer is unstable against its elements has no such limits. Heights count from the bent sheet, and nearest atoms are in Å from the defect's middle, with z along the normal. Moments are Hirshfeld's. A small v is a vacancy.", "notes": ["Ge_ad(+1) is counted, in r²SCAN+rVV10 and the runs that start from it, with another shape. There: One Ge lies 1.61 Å beyond the sheet's outer plane of atoms, in line with a site of Mo along the normal, with 3 Te at 2.62 and 2.79 (×2) Å and 1 Mo at 3.27 Å.", "Ge_ad(-1) has another spin within 0.05 eV in HSE06, so its spin is undecided.", "Ge_ad(-1) has opposed moments in HSE06, which favours them, so it may be a broken-symmetry stand-in for the true spin state. Its largest moment is 1.4 μB there, and 1.4 in r²SCAN+rVV10.", "In HSE06 the level to the charge -2 lies well inside the conduction band, and isn't listed.", "In HSE06 and the screened hybrid the charge -1 is stable over less than 0.15 eV, which is within the method's error."], "host_values": {"lattice_constants_Å": {"HSE06": [3.512], "r²SCAN+rVV10": [3.54], "rev-vdW-DF2": [3.538]}, "bonds_in_HSE06_Å": {"Mo–Te": [2.7]}, "band_gap_eV": {"HSE06": 1.57, "screened hybrid": 1.9, "r²SCAN+rVV10": 1.17, "rev-vdW-DF2": 1.11, "r²SCAN+rVV10 with spin–orbit coupling": 1.04, "G₀W₀ from r²SCAN, on HSE06's structure": 1.67}, "valence_band_from_the_vacuum_eV": {"HSE06": -5.22, "screened hybrid": -5.4, "r²SCAN+rVV10": -5.08, "rev-vdW-DF2": -5.08, "r²SCAN+rVV10 with spin–orbit coupling": -4.95}, "static_screening_length_in_r²SCAN+rVV10_Å": 67.6, "carriers_trapped_by_the_perfect_sheet": {"about": "In the same cells and methods, the sheet with no defect was searched for a pair of holes or of electrons that traps itself, from joined atoms and broken bonds, and in HSE06 for a single carrier, from a few distortions. A positive depth means that they are lower trapped than in the band, and a negative one that the state is metastable. No barrier to trapping was calculated, and none of this was checked against a measurement.", "states": [{"carriers": "an electron", "structure_in_HSE06": "No bond is made or broken. The largest moment is 0.78 μB, on Mo.", "transition": "(0/-1)", "below_the_conduction_band_eV": {"HSE06": -0.06, "screened hybrid": 0.02}}, {"carriers": "two electrons", "structure_in_HSE06": "No bond is made or broken. The largest moment is 0.80 μB, on Mo.", "transition": "(0/-2)", "below_the_conduction_band_eV": {"HSE06": -0.33, "screened hybrid": -0.24}}]}, "formation_energy_eV_per_formula_unit": {"HSE06": -1.0, "r²SCAN+rVV10": -0.66, "rev-vdW-DF2": -0.53}}, "formation_energy_when_neutral_eV": {"from diamond-structure Ge": {"HSE06": 2.74, "r²SCAN+rVV10": 2.73, "rev-vdW-DF2": 2.54}}, "energy_released_as_the_free_neutral_atom_joins_the_sheet_eV": {"HSE06": 0.98, "r²SCAN+rVV10": 1.33, "rev-vdW-DF2": 1.29}, "charge_with_the_Fermi_level_at_mid_gap": {"HSE06": "0", "screened hybrid": "0", "r²SCAN+rVV10": "0", "rev-vdW-DF2": "0"}, "charges_stable_within_the_gap": {"HSE06": [2, 1, 0, -1], "screened hybrid": [2, 1, 0, -1]}, "charge_transition_levels": [{"transition": "(+2/+1)", "caution": "Some of these results are doubtful; see the notes after them.", "from_the_vacuum_eV": {"HSE06": -4.99, "screened hybrid": -5.01, "r²SCAN+rVV10": -5.03, "rev-vdW-DF2": -5.07, "r²SCAN+rVV10 with spin–orbit coupling": -5.01}, "above_the_valence_band_eV": {"HSE06": 0.23, "screened hybrid": 0.39, "r²SCAN+rVV10": 0.05, "rev-vdW-DF2": 0.01, "r²SCAN+rVV10 with spin–orbit coupling": -0.06}, "below_the_conduction_band_eV": {"HSE06": 1.34, "screened hybrid": 1.51, "r²SCAN+rVV10": 1.12, "rev-vdW-DF2": 1.1, "r²SCAN+rVV10 with spin–orbit coupling": 1.1}, "notes_on_the_results": {"caution": ["At the charge +1, r²SCAN+rVV10 has another shape or spin than HSE06, and rev-vdW-DF2 starts from that."]}}, {"transition": "(+1/0)", "caution": "Some of these results are doubtful; see the notes after them.", "from_the_vacuum_eV": {"HSE06": -4.61, "screened hybrid": -4.68, "r²SCAN+rVV10": -4.66, "rev-vdW-DF2": -4.63, "r²SCAN+rVV10 with spin–orbit coupling": -4.64}, "above_the_valence_band_eV": {"HSE06": 0.6, "screened hybrid": 0.72, "r²SCAN+rVV10": 0.42, "rev-vdW-DF2": 0.45, "r²SCAN+rVV10 with spin–orbit coupling": 0.3}, "below_the_conduction_band_eV": {"HSE06": 0.97, "screened hybrid": 1.18, "r²SCAN+rVV10": 0.75, "rev-vdW-DF2": 0.66, "r²SCAN+rVV10 with spin–orbit coupling": 0.74}, "notes_on_the_results": {"caution": ["At the charge +1, r²SCAN+rVV10 has another shape or spin than HSE06, and rev-vdW-DF2 starts from that."]}}, {"transition": "(0/-1)", "from_the_vacuum_eV": {"HSE06": -3.65, "screened hybrid": -3.58, "r²SCAN+rVV10": -3.66, "r²SCAN+rVV10 with spin–orbit coupling": -3.65}, "above_the_valence_band_eV": {"HSE06": 1.56, "screened hybrid": 1.82, "r²SCAN+rVV10": 1.41, "r²SCAN+rVV10 with spin–orbit coupling": 1.29}, "below_the_conduction_band_eV": {"HSE06": 0.01, "screened hybrid": 0.08, "r²SCAN+rVV10": -0.24, "r²SCAN+rVV10 with spin–orbit coupling": -0.26}, "notes_on_the_results": {"caution": ["In HSE06 and the screened hybrid the perfect sheet's own level for trapped electrons is deeper than this one or within 0.2 eV of it, so in this step the defect holds them little better, if at all."]}}], "agreement_of_the_methods": "HSE06, r²SCAN+rVV10 and rev-vdW-DF2 agree on the sign of the formation energy from the elements, and span 0.20 eV, or 7% of the largest. HSE06, screened hybrid, r²SCAN+rVV10 and rev-vdW-DF2 agree on its charge at mid-gap. From the vacuum, the 4 functionals' (+2/+1) levels span 0.08 eV, or 5% of HSE06's gap. From the vacuum, the 4 functionals' (+1/0) levels span 0.07 eV, or 4% of HSE06's gap. From the vacuum, the 3 functionals' (0/-1) levels span 0.08 eV, or 5% of HSE06's gap.", "states": [{"charge": 2, "method": "HSE06", "net_spin_μB": 0, "structure": "One Ge lies 1.54 Å beyond the sheet's outer plane of atoms, in line with a site of Mo along the normal, with 3 Te at 2.69 Å and 1 Mo at 3.18 Å.", "Bader_charges_e": ["Ge +0.56"], "one_electron_levels_in_the_gap_eV": {"HSE06": ["1.29 (×2): empty, 50% on Mo, 31% on Te, 20% on Ge", "1.42: empty, 84% on Mo, 16% on Te"], "r²SCAN+rVV10 with spin–orbit coupling": ["0.79 (×2): empty", "0.83 (×2): empty", "0.91 (×2): empty"]}, "charge_correction_eV": 2.7, "nearest_atoms": ["Ge 0.00 0.00 3.43", "Te 1.91 -1.10 1.90", "Te -1.92 -1.11 1.90", "Te 0.00 2.21 1.90", "Mo 0.00 0.00 0.25"]}, {"charge": 1, "method": "HSE06", "net_spin_μB": 1, "structure": "One Ge lies 2.09 Å beyond the sheet's outer plane of atoms, bridging two atoms, with 2 Te at 2.76 Å.", "largest_moments_μB": ["Ge 0.69", "Mo 0.12", "Mo 0.06"], "Bader_charges_e": ["Ge +0.41"], "one_electron_levels_in_the_gap_eV": {"HSE06": ["0.04: up, filled, 46% on Mo, 33% on Ge, 21% on Te", "1.21: up, empty, 49% on Mo, 27% on Te, 25% on Ge", "1.31: down, empty, 42% on Mo, 30% on Te, 28% on Ge", "1.44: down, empty, 55% on Mo, 23% on Ge, 22% on Te"], "r²SCAN+rVV10 with spin–orbit coupling": ["0.57: filled", "1.00 (×2): empty", "1.03: empty"]}, "charge_correction_eV": 0.71, "nearest_atoms": ["Ge 0.00 0.00 3.90", "Te 0.68 1.63 1.78", "Te -1.07 -1.41 1.78", "Te 2.50 -1.44 1.81", "Te -2.84 1.64 1.82", "Mo 0.75 -0.43 0.02"], "next_states_found": [{"higher_by_eV": {"HSE06": 0.04}, "net_spin_μB": 1, "structure": "One Ge lies 1.62 Å beyond the sheet's outer plane of atoms, in line with a site of Mo along the normal, with 3 Te at 2.63 and 2.77 (×2) Å and 1 Mo at 3.28 Å."}]}, {"charge": 0, "method": "HSE06", "net_spin_μB": 2, "structure": "One Ge lies 2.56 Å beyond the sheet's outer plane of atoms, in line with a site of Te along the normal, with 1 Te at 2.63 Å.", "largest_moments_μB": ["Ge 1.40", "Mo 0.19", "Mo 0.19", "Mo 0.18", "Mo -0.11", "Mo -0.10", "Mo -0.10"], "Bader_charges_e": ["Ge +0.07"], "one_electron_levels_in_the_gap_eV": {"HSE06": ["0.37 (×2): up, filled, 65% on Ge, 18% on Mo, 16% on Te"], "r²SCAN+rVV10 with spin–orbit coupling": ["0.18: filled", "0.27: filled"]}, "nearest_atoms": ["Ge 0.00 0.00 4.34", "Te 0.01 -0.02 1.71", "Te -1.75 3.02 1.80", "Te 1.77 3.02 1.80", "Te -3.51 -0.02 1.80", "Te 3.53 -0.02 1.80", "Te -1.75 -3.07 1.80", "Te 1.77 -3.07 1.80"], "next_states_found": [{"higher_by_eV": {"HSE06": 0.13}, "net_spin_μB": 2, "structure": "One Ge lies 2.15 Å beyond the sheet's outer plane of atoms, bridging two atoms, with 2 Te at 2.77 Å."}, {"higher_by_eV": {"HSE06": 0.21}, "net_spin_μB": 0, "structure": "One Ge lies 2.54 Å beyond the sheet's outer plane of atoms, in line with a site of Te along the normal, with 1 Te at 2.62 Å. Its moments are opposed (a broken-symmetry state), so this isn't a true gap between multiplets."}]}, {"charge": -1, "method": "HSE06", "net_spin_μB": 3, "structure": "One Ge lies 2.48 Å beyond the sheet's outer plane of atoms, in line with a site of Te along the normal, with 1 Te at 2.64 Å.", "largest_moments_μB": ["Ge 1.42", "Mo 0.83", "Mo 0.83", "Mo -0.49", "Mo 0.18", "Mo -0.14", "Mo -0.14"], "Bader_charges_e": ["Ge -0.01"], "one_electron_levels_in_the_gap_eV": {"HSE06": ["0.29: up, filled, 44% on Ge, 35% on Mo, 21% on Te", "0.45: up, filled, 66% on Ge, 17% on Mo, 16% on Te", "0.81: up, filled, 53% on Mo, 24% on Ge, 23% on Te", "0.19: down, filled, 70% on Mo, 30% on Te"], "r²SCAN+rVV10 with spin–orbit coupling": ["0.18: filled", "0.27: filled", "0.85: filled"]}, "charge_correction_eV": 0.69, "nearest_atoms": ["Ge 0.00 0.00 4.26", "Te 0.25 -0.13 1.64", "Te -3.29 -0.11 1.80", "Te -1.54 2.93 1.80", "Te -1.61 -3.20 1.85", "Te 1.98 3.02 1.85"], "next_states_found": [{"higher_by_eV": {"HSE06": 0.01}, "net_spin_μB": 1, "structure": "One Ge lies 2.49 Å beyond the sheet's outer plane of atoms, in line with a site of Te along the normal, with 1 Te at 2.65 Å. Its moments are opposed (a broken-symmetry state), so this isn't a true gap between multiplets."}]}], "lowest_neutral_shapes_of_the_search": [{"method": "r²SCAN+rVV10, roughly, in the small cell", "above_the_lowest_eV": 0.0, "net_spin_μB": 2, "structure": "One Ge lies 2.55 Å beyond the sheet's outer plane of atoms, in line with a site of Te along the normal, with 1 Te at 2.62 Å."}, {"method": "r²SCAN+rVV10, roughly, in the small cell", "above_the_lowest_eV": 0.28, "net_spin_μB": 0, "structure": "One Ge lies 2.06 Å beyond the sheet's outer plane of atoms, bridging two atoms, with 2 Te at 2.71 Å."}, {"method": "r²SCAN+rVV10, roughly, in the small cell", "above_the_lowest_eV": 0.42, "net_spin_μB": 0, "structure": "One Ge lies 1.73 Å beyond the sheet's outer plane of atoms, with 3 Te at 2.58, 2.84 and 2.92 Å."}], "run_times": ["r²SCAN+rVV10 single point in our DFT code (36 atoms): 14 s on 4 vCPUs (AMD EPYC).", "r²SCAN+rVV10 rough relaxations of the search, up to eight in turn, in our DFT code, 23 runs (37 atoms): 100 to 3,314 s each on 4 vCPUs (AMD EPYC 9755).", "relaxations with a learned potential, and not DFT (37 atoms): 7 s on one shared H100.", "relaxations with the learned potential PET-MAD, and not DFT (37 atoms): 96 s on 16 vCPUs (AMD EPYC).", "r²SCAN+rVV10 single point in our DFT code, 7 runs (108 to 109 atoms): 43 to 243 s each on 16 vCPUs (AMD EPYC, Intel Xeon 6975P-C).", "r²SCAN+rVV10 relaxation in our DFT code, 12 runs (109 atoms): 130 to 778 s each on 16 vCPUs (AMD EPYC 9755, Intel Xeon 6975P-C).", "HSE06 single point in our DFT code (108 atoms): 14 s on one H100.", "HSE06 relaxation in our DFT code, 19 runs (109 atoms): 13 to 47 s each on one H100.", "HSE06 search for a lower electronic state in our DFT code, 6 runs (109 atoms): 47 to 61 s each on one H100.", "r²SCAN+rVV10 search for a lower electronic state in our DFT code, 7 runs (109 atoms): 478 to 2,099 s each on 16 vCPUs (AMD EPYC 9755, Intel Xeon 6975P-C, Intel Xeon Platinum 8488C).", "screened hybrid single point in our DFT code (108 atoms): 31 s on one H200.", "screened hybrid single point with a search for a lower electronic state in our DFT code, 5 runs (109 atoms): 50 to 161 s each on one H100.", "rev-vdW-DF2 single point in our DFT code (108 atoms): 26 s on 16 vCPUs (AMD EPYC).", "rev-vdW-DF2 relaxation with a search for a lower electronic state in our DFT code, 5 runs (109 atoms): 116 to 464 s each on 16 vCPUs (AMD EPYC 9755, Intel Xeon 6975P-C).", "r²SCAN+rVV10 spin–orbit single point in our DFT code (108 atoms): 15 s on one H200.", "r²SCAN+rVV10 spin–orbit single point with a search for a lower electronic state in our DFT code, 5 runs (109 atoms): 24 to 73 s each on one H100."]}